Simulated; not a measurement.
{"formula": "Zr8Sb", "space_group": "I4/mmm", "property": "electric field gradients and quadrupole couplings", "method": {"name": "r²SCAN", "program": "dft", "known_error": "In our tests on 74 crystals, 83 quadrupole couplings of various elements lay typically 10% from the measured ones, and within 25% four times in five, though small ones can be far off."}, "notes": ["The gradients are for atoms at rest. Vzz is the tensor's principal value of largest size. A coupling is the size of eQVzz/h, for the isotope's tabulated quadrupole moment Q (Stone, IAEA, INDC(NDS)-0833, 2021). A site's number counts its element's sites in the structure's order.", "Spin–orbit coupling is left out, which can move the gradients at and beside Sb. In our tests it moved some heavy elements' by next to nothing, and Bi's in Bi₂Se₃ by over half."], "caution": "Some of these results are doubtful; see the notes after them.", "values": {"sites": {"Zr1": {"Vzz_1e21_V_per_m2": 2.22, "asymmetry": 0.86, "isotope": "91Zr", "quadrupole_coupling_size_MHz": 9.46, "highest_NQR_line_MHz": 2.56}, "Zr2": {"Vzz_1e21_V_per_m2": 3.32, "asymmetry": 0.03, "isotope": "91Zr", "quadrupole_coupling_size_MHz": 14.1, "highest_NQR_line_MHz": 4.24}, "Sb": {"Vzz_1e21_V_per_m2": -3.48, "asymmetry": 0.0, "Vzz_axis": "along c", "isotope": "121Sb", "quadrupole_coupling_size_MHz": 45.6, "highest_NQR_line_MHz": 13.7}}}, "structure": {"cell": {"a": 9.746, "c": 4.329}, "sites": [["Zr", "8h", 0.3342, 0.3342, 0], ["Zr", "8i", 0.3315, 0, 0], ["Sb", "2a", 0, 0, 0]], "relaxed_in": "r²SCAN", "starting_structure": "a calculated one from the Alexandria database"}, "ground_state": {"method": "r²SCAN", "program": "dft", "energy_above_hull_meV_per_atom": 71, "magnetic_order": "none"}, "notes_on_the_results": {"notes": ["By Löwdin's projections, Sb's p orbital along the axis of Vzz holds 1.28 electrons, and the two across it 1.24 each on average. These counts move charge from anions to cations, so they compare only between sites with like neighbours, and to about 0.03 electron. In our tests an imbalance of under 0.2 electron followed the gradient poorly.", "At Zr1 and Zr2, a coarser mesh of k-points may change the gradient by up to a quarter, or by 0.04 × 10²¹ V/m² where it is small.", "Where the asymmetry is near 1, Vzz's sign and axis say little."]}, "run_times": {"this_property": ["r²SCAN single point with electric field gradients (9 atoms, 2,187 k-points): 16 s on 16 vCPUs (AMD EPYC).", "r²SCAN single point with electric field gradients (9 atoms, 1,029 k-points): 25 s on 4 vCPUs (AMD EPYC).", "r²SCAN single point (9 atoms, 648 k-points): 23 s on 4 vCPUs (AMD EPYC).", "Together these used 7.5 vCPU-minutes."]}}